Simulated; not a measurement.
{"formula": "In2O3", "space_group": "Ia-3", "property": "a dopant's or impurity's charge states, levels and formation energy", "of": {"defect": "Pb on In's site", "site": ["In", "24d", 0.2839, 0, 0.25]}, "series": ["Guests on In's site in In2O3 (Ia-3)", "Pb on In's site in different crystals"], "results": {"r²SCAN": {"method": {"name": "r²SCAN supercell at one k-point, searched from several starting structures in PBEsol, corrected for its size, and set against HSE06's band edges, with the energies of the states that are stable or nearly so from a larger supercell of 160 atoms", "program": "VASP 6.6.1 for the supercells and the alignment of the band edges, and our DFT code for the host's permittivities, gap in HSE06 and competing phases, with our own scripts for the search, the relaxations and the size correction", "known_error": "As it's run here, 16 levels of single donors were 0.12 eV from measured ones on average, or 39% of their mean depth. It gave no value for 4 more, which may be the harder ones. The tests of the method as it's run here weren't blind: the calculation, and our rules for which values count, were refined after results on those cases had been seen, though nothing was fitted to them. With earlier builds and no larger supercell, a blind test missed our pass mark on 20 donors, whose depths were 0.15 eV from measured ones on average (75% of the mean depth). Formation energies were checked only for 8 interstitial 3d metals in Si, and were 0.43 eV (16%) from measured ones on average, and mostly too low.", "formation_energies": "They are VASP's, all lowered by 0.03 eV, which is our DFT code's difference from it on single points at a charge of +1, each with its own elements. That is because VASP's PAW files here are lighter."}, "values": {"host_band_gap_in_HSE06_eV": 2.6, "stable_charges": [1, 0], "further_charges_may_be_stable": true, "transition_levels": [{"charges": "+1/0", "above_valence_band_eV": null, "below_conduction_band_eV": null}], "formation_energy_with_fermi_level_at_valence_band_top_eV": {"+1": -1.68, "0": null, "-1": 4.01}, "formation_energy_with_fermi_level_in_mid_gap_eV": -0.38, "growth_for_these_energies": {"favours_the_defect": "most", "chemical_potentials_from_elements_at_0_K_eV": {"Pb": -1.39, "In": -2.98}, "in_equilibrium_with": ["O₂ gas at 1000 K and 1 bar", "solid PbO from the Materials Project"]}, "unpaired_electrons": {"+1": 0, "0": 1}}, "bader_charges": {"method": "Bader's partition of r²SCAN's density in our DFT code, on VASP's structures and spins, in units of e. They are usually much smaller than formal charges.", "by_the_cell's_charge": {"+1": {"guest": 2.13, "atom_that_it_replaces": 1.95, "nearest_neighbours": [{"element": "O", "count": 6, "mean_charge": -1.24, "in_the_perfect_crystal": -1.3}]}}}, "second_code": {"method": "Our DFT code repeated the stable states in r²SCAN as single points on VASP's structures and spins, with its own PAW files and its own energies of the elements. It then searched each for a lower electronic state, with the spin free and the atoms held. The structures, the band edges, any change in a larger supercell and any hydrogen-like estimate are taken from the first calculation, so those aren't checked. For a localised carrier only the closed shell at its structure was repeated, since its energy is taken from that.", "formation_energy_from_the_elements_in_mid_gap": {"VASP_eV": 1.24, "dft_eV": 1.21, "difference_as_percent": -2.0}, "search_by_charge": {"+1": "It found no state more than 0.05 eV lower."}}}, "HSE06": {"method": {"name": "HSE06 supercell at one k-point, with the atoms relaxed from where r²SCAN left them after a search in PBEsol, and corrected for its size, with r²SCAN's changes of energy in a larger supercell of 160 atoms", "program": "Our DFT code, after the semilocal runs in VASP 6.6.1, with our own scripts for the search, the relaxations and the size correction", "known_error": "As it's run here, 19 levels of single donors were 0.10 eV from measured ones on average, or 32% of their mean depth. It gave no value for 1 more, which may be the harder ones. The tests of the method as it's run here weren't blind: the calculation, and our rules for which values count, were refined after results on those cases had been seen, though nothing was fitted to them. With an earlier build of VASP, no larger supercell and the atoms held, a blind test missed our pass mark on 20 donors, whose depths were 0.13 eV from measured ones on average (59% of the mean depth)."}, "values": {"host_band_gap_eV": 2.61, "stable_charges": [1, 0], "further_charges_may_be_stable": true, "transition_levels": [{"charges": "+1/0", "rests_on": "a hydrogen-like model with r²SCAN's band mass", "above_valence_band_eV": 2.58, "below_conduction_band_eV": 0.03, "kind": "shallow donor"}]}}, "DD-RSH-CAM": {"method": {"name": "DD-RSH-CAM supercell at one k-point, with the atoms relaxed from where r²SCAN left them after a search in PBEsol, and corrected for its size, with r²SCAN's changes of energy in a larger supercell of 160 atoms", "program": "Our DFT code, after the semilocal runs in VASP 6.6.1, with our own scripts for the search, the relaxations and the size correction", "known_error": "As it's run here, 20 levels of single donors were 0.15 eV from measured ones on average, or 50% of their mean depth, and mostly too deep. The tests of the method as it's run here weren't blind: the calculation, and our rules for which values count, were refined after results on those cases had been seen, though nothing was fitted to them. With an earlier build of VASP, no larger supercell and the atoms held, a blind test missed our pass mark on 17 donors, whose depths were 0.19 eV from measured ones on average (79% of the mean depth)."}, "values": {"host_band_gap_eV": 3.68, "stable_charges": [1, 0], "further_charges_may_be_stable": true, "transition_levels": [{"charges": "+1/0", "rests_on": "a hydrogen-like model with r²SCAN's band mass", "above_valence_band_eV": 3.65, "below_conduction_band_eV": 0.03, "kind": "shallow donor"}]}}}, "agreement": "The functionals r²SCAN, HSE06 and DD-RSH-CAM agree that this defect can turn positive (a donor level), and that it is stable at a charge of +1 and 0. A level counts here however deep it is, and needn't dope the crystal. Further charges may be stable in each. The one level that can be compared is (+1/0): HSE06 and DD-RSH-CAM make it shallow by the same hydrogen-like model, and differ by under 1% of the gap. Levels that aren't settled in r²SCAN are left out of this comparison, and may differ more. These results aren't independent: the hybrids start from r²SCAN's structures and spins, or from each other's, and try no other charge, and r²SCAN takes HSE06's band edges.", "formation_energy_from_the_elements_in_mid_gap": {"about": "The guest comes from its element at 0 K, and any atom that it replaces returns to its own, so no compound limits their chemical potentials. The Fermi level is in the middle of HSE06's gap, and each method has its own lowest charge there. The elements have r²SCAN's structures and magnetic orders in each method, but for weak moments and moves worth under 0.05 eV, and any change that r²SCAN found in a larger supercell is added in each. Unless it's noted otherwise, the r²SCAN and rev-vdW-DF2 values are VASP's, shifted by our DFT code's difference from it on single points in r²SCAN. The HSE06 value comes from the same code and supercells as its levels, with no dispersion forces. The rev-vdW-DF2 value comes from single points in VASP on r²SCAN's structures and spins, at each charge within 0.5 eV of the lowest in r²SCAN. HSE06's and rev-vdW-DF2's formation energies haven't been checked against measurements.", "r²SCAN": {"program": "VASP, shifted towards our DFT code", "charge": 1, "energy_eV": 1.21}, "HSE06": {"program": "our DFT code", "charge": 1, "energy_eV": 1.24, "by_charge_with_fermi_level_at_valence_band_top_eV": {"+1": -0.07}}, "rev-vdW-DF2": {"program": "VASP, shifted towards our DFT code", "charge": 1, "energy_eV": 1.0}, "agreement": {"on_the_sign": "they agree", "spread_eV": 0.24, "spread_as_percent_of_the_mean_size": 21}}, "explaining_quantities": {"about": "These are for the first supercell, and the charges that came out stable, except those whose energy is only an estimate. Each functional relaxes from the last one's structure, and stops once it's predicted to gain under 8 meV more (16 in r²SCAN, after its first step), so distances may be a few hundredths of an Å off its own minimum, or still the last one's. One k-point can split bonds that should be equal, by as much as 6% for a soft centre in a narrow gap, and so a splitting of that size doesn't show a real distortion. A guest's move off its site may be false too. Orbitals are Kohn–Sham ones at the supercell's one k-point, which misses the band edges, and count from that functional's own valence-band top with no correction for the cell's charge, so they aren't transition levels. The nearest atoms needn't all be bonded.", "host_band_edges_on_r²SCAN's_structure_with_the_mean_potentials_aligned": {"r²SCAN": {"valence_band_top_eV": 0.0, "conduction_band_bottom_eV": 1.66}, "HSE06": {"valence_band_top_eV": -0.75, "conduction_band_bottom_eV": 1.85}}, "host_static_permittivity_in_r²SCAN_principal_values": [10.5, 10.5, 10.5], "r²SCAN": {"moments_and_shares": "within VASP's atomic spheres", "nearest_atoms_of_the_replaced_atom_Å": {"O": [2.14, 2.14, 2.21, 2.21, 2.23, 2.23]}, "by_charge": {"+1": {"no_atom_moved_in_this_functional": true, "nearest_atoms_Å": {"O": [2.13, 2.13, 2.2, 2.2, 2.22, 2.22]}, "guest_off_its_site_Å": 0.01, "largest_move_of_a_host_atom_Å": 0.04, "the_cell's_moment_μB": 0, "highest_filled_orbital": {"eV": -0.07, "percent_on_the_guest": 0}, "lowest_empty_orbital": {"eV": 2.24, "percent_on_the_guest": 14}}, "0": {"is_settled": false, "nearest_atoms_Å": {"O": [2.22, 2.22, 2.3, 2.3, 2.34, 2.34]}, "guest_off_its_site_Å": 0.02, "largest_move_of_a_host_atom_Å": 0.1, "percent_of_the_trapped_carrier_on_the_guest": 27}}}, "HSE06": {"moments_and_shares": "Hirshfeld's and Voronoi's, in our DFT code", "nearest_atoms_of_the_replaced_atom_Å": {"O": [2.14, 2.14, 2.2, 2.21, 2.22, 2.23]}, "by_charge": {"+1": {"nearest_atoms_Å": {"O": [2.13, 2.13, 2.19, 2.19, 2.21, 2.21]}, "guest_off_its_site_Å": 0.01, "largest_move_of_a_host_atom_Å": 0.04, "the_cell's_moment_μB": 0, "highest_filled_orbital": {"eV": -0.07, "percent_on_the_guest": 0}, "lowest_empty_orbital": {"eV": 3.27, "percent_on_the_guest": 8}}}}, "DD-RSH-CAM": {"moments_and_shares": "Hirshfeld's and Voronoi's, in our DFT code", "nearest_atoms_of_the_replaced_atom_Å": {"O": [2.14, 2.14, 2.21, 2.21, 2.22, 2.22]}, "by_charge": {"+1": {"nearest_atoms_Å": {"O": [2.12, 2.12, 2.18, 2.18, 2.19, 2.19]}, "guest_off_its_site_Å": 0.01, "largest_move_of_a_host_atom_Å": 0.04, "the_cell's_moment_μB": 0, "highest_filled_orbital": {"eV": -0.06, "percent_on_the_guest": 0}, "lowest_empty_orbital": {"eV": 4.41, "percent_on_the_guest": 6}}}}}, "structure": {"host": {"relaxed_in": "r²SCAN", "relaxed_by": "our DFT code", "cell": {"a": 10.157}, "sites": [["In", "8a", 0, 0, 0], ["In", "24d", 0.2839, 0, 0.25], ["O", "48e", 0.0954, 0.1401, 0.6322]], "starting_structure": "a measured one from the Crystallography Open Database"}, "defect_in_r²SCAN": {"supercell_vectors_Å": [[0.0, 0.0, -10.157], [0.0, 10.157, 0.0], [10.157, 0.0, 0.0]], "the_16_nearest_atoms_from_the_guest_by_charge_Å": {"+1": [["O", -1.54, 0.97, 1.12], ["O", -1.54, -0.97, -1.12], ["O", 0.77, 1.33, -1.57], ["O", 0.77, -1.33, 1.57], ["O", 1.22, -1.42, -1.19], ["O", 1.22, 1.42, 1.19], ["In", 2.22, 0.0, -2.56], ["In", 2.22, 0.0, 2.56], ["In", 2.22, 2.56, -0.35], ["In", 2.22, -2.56, 0.35], ["In", -0.35, 2.22, 2.57], ["In", -0.35, -2.22, -2.57], ["O", 3.53, 0.97, -1.12], ["O", 3.53, -0.97, 1.12], ["In", -2.9, 0.0, -2.56], ["In", -2.9, -0.01, 2.56]], "0, not settled": [["O", -1.58, 1.02, 1.17], ["O", -1.58, -1.02, -1.18], ["O", 0.86, -1.38, 1.63], ["O", 0.86, 1.38, -1.63], ["O", 1.28, -1.5, -1.25], ["O", 1.28, 1.5, 1.25], ["In", 2.24, 0.02, 2.56], ["In", 2.24, -0.02, -2.56], ["In", 2.24, -2.56, 0.35], ["In", -0.34, 2.22, 2.57], ["In", 2.24, 2.56, -0.35], ["In", -0.33, -2.22, -2.57], ["O", 3.56, 0.96, -1.11], ["O", 3.56, -0.96, 1.12], ["In", -2.89, 0.01, 2.57], ["In", -2.89, -0.01, -2.57]]}}}, "notes": {"on all the methods": ["Charges from +1 to −1 were calculated, in a supercell of 80 atoms whose images lie 10.2 Å apart. There, at one mean-value k-point, away from Γ, VASP relaxed 33 defect structures with PBEsol, and then, with r²SCAN, the best at each charge that the defect held. A relaxation stops, often at its first step in the second functional, once it is predicted to gain under 4 meV more in the first or 8 meV in the second (16 after its first step), and that gain is counted. One that runs out of steps may have up to 50 meV left. The size correction (after Kumagai and Oba) uses a static permittivity of 10.5. Of the structures in PBEsol, 8 began from random distortions on the reported site, at charges of +1 and 0. Where PBEsol left other forms near the best there, the lowest few were relaxed in r²SCAN too. That stage found no clearly lower state that is counted. Each of two sites of In had its own search through the charges. The numbers here are for the site In2, on which the defect costs least in r²SCAN, to within 0.05 eV, at a charge of 0.", "Spin–orbit coupling is left out, and could move a level in the 6p shell of Pb by half an eV or more, though hardly one in its 6s shell.", "The levels on the other site are only for information, and are from r²SCAN's energies in the first supercell, counted from HSE06's valence-band top. On In1 it costs 0.06 eV more in mid-gap, and has (+1/0) at 2.30 eV.", "Only the nearest neighbours are listed, so longer bonds may be left out.", "An element's sites are numbered in the order in which the structure lists them.", "Every value leaves out spin–orbit coupling, which in r²SCAN hardly changes the host's gap.", "The host was relaxed with its symmetry kept. On a coarser k-mesh that both codes took, VASP's gap with the supercell's PAW files differs from our DFT code's in HSE06 by +0.003 eV (+0.1%), and in DD-RSH-CAM by −0.003 eV (−0.1%).", "DD-RSH-CAM's share of exact exchange comes from the electronic permittivity in r²SCAN, and wasn't made self-consistent. Fitted to the screening in the random-phase approximation on r²SCAN's bands, its inverse range is 1.40 Å⁻¹.", "The search can still miss a lower structure. In 91 settled defects of a random sample, twelve further random starting structures at each charge that they held lowered the least energy at some Fermi level by over 0.1 eV in 11, in r²SCAN's first supercell. The median of those falls was 0.4 eV (17% of the gap), and the largest 1.9 eV. Counting unstable charges too, 27 of 424 states fell by over 0.1 eV. This record's values include no such further random structures.", "To scale any error here, 0.1 eV is 3.8% of this crystal's gap in HSE06. The tests and other runs of ours that the methods' notes cite mostly used earlier builds of the programs."], "on r²SCAN": ["Aligned by the mean electrostatic potential, HSE06's valence-band top lies 0.75 eV below r²SCAN's, and its conduction-band bottom 0.19 eV above r²SCAN's, whose gap is 1.66 eV with the supercell's settings. Unless it is said below, a deep level stays put while those edges move, so its depth changes by that edge's shift.", "With r²SCAN, VASP also relaxed the states that are stable or nearly so in a larger supercell, of 160 atoms whose images lie 14.4 Å apart, and corrected them likewise. That changed their energies by 0.00 eV at +1 and +0.01 eV at 0 with the electron trapped. The results include those changes, while the structures and the relaxation that follows a capture are the first cell's. Any other charge takes the change of the nearest one that was repeated without a trapped carrier. Counting from the valence-band top, the first cell alone gave (+1/0) at 2.35 eV. Not all of that is settled.", "It isn't known whether the defect can turn negative.", "At a charge of +1, it has 6 O at 2.13 to 2.22 Å, where In had 6 O at 2.14 to 2.23 Å. At a charge of 0 the defect has the localised electron. 27% of its orbital is on one Pb, with 51% in all on six O nearby. The Pb's 6 bonds to O, of 2.13 to 2.22 Å, lengthen by between 0.08 and 0.12 Å.", "The following capture's numbers are only for information, and aren't settled, since the energy of one of its two charges isn't. At a charge of 0 the defect can capture a hole from the valence-band top, which frees 2.36 eV. The atoms then move, by 1.2 amu^½ Å in mass-weighted distance, and give 0.71 eV to phonons, so the emission peaks at 1.65 eV. Of that relaxation, 0.24 eV is the correction for the cell's size, mostly for the ions' polarisation beyond it. The motion and its forces are only those within the cell. By the forces that set off that motion, the phonons' mean energy is 60 meV, and so the Huang–Rhys factor is 12. That makes the band 0.49 eV wide at half its height in the cold, and 0.54 eV at 300 K. The two states' parabolas cross 0.95 eV up, which is the classical barrier to capture without light. Any error in HSE06's gap passes into these energies.", "At a charge of 0 the electron is loosely trapped. In our tests such ones came out up to 1.1 eV deeper than in HSE06, so that charge's energy and levels aren't settled.", "These numbers aren't settled, and are only for information. With the Fermi level at the valence-band top, the formation energy came out at 0.68 eV at a charge of 0. A localised carrier's energy is from an orbital of the distorted cell without it, and moves with its band edge from r²SCAN to HSE06. Counted from the valence-band top, the runs put the level (+1/0) at 2.36 eV.", "O₂ is taken as no richer than at 1000 K and 1 bar, and all else is at 0 K. With the Fermi level less than 1.68 eV above the valence-band top its energy is below zero, so it would form until it had pushed the Fermi level back.", "HSE06 often makes so wide a gap too narrow, by a few tenths of an eV or, in the widest, by over 2 eV, so levels may lie further from one edge or both than is given, and one just inside the true gap may be missed. The edges' error also passes into the formation energies of charged states, and of those with a shallow or localised carrier.", "The chemical potentials rest on energies at 0 K in r²SCAN, by our DFT code, of the elements, the host and any competing phases, each relaxed within its symmetry and searched for lower magnetic states in small cells. Those phases were picked from lists of known and predicted crystals by earlier calculations and learned potentials' estimates, so one may have been missed. Unmeasured cells that seem to be only the host with a little of the guest weren't counted."], "on HSE06": ["Our DFT code then relaxed the perfect cell and four of the defect's structures in HSE06, on the same lattice. The perfect cell's atoms hardly moved. The valence-band top and the gap of 2.61 eV are HSE06's by our DFT code for the crystal's own cell, whose atoms were relaxed likewise, but on a k-mesh and with its symmetry kept. That hardly changed the gap.", "At each structure's end our DFT code searched for a lower electronic state, with the net spin free. The atoms were held in that search, so it can miss a state that is lower only once they have moved. For the states that count it found none more than 0.03 eV lower.", "With r²SCAN, VASP also relaxed the states that are stable or nearly so in a larger supercell, of 160 atoms whose images lie 14.4 Å apart, and corrected them likewise. That changed their energies by 0.00 eV at +1 and +0.01 eV at 0. HSE06 wasn't run in that cell, and its energies at those charges are given the same changes. Any other charge takes the change of the nearest one that was repeated without a trapped carrier. Where its own electron is spread and not trapped, that state takes the change of the one without it.", "As the Fermi level rises through the gap, the defect's charge goes from +1 to 0. (+1/0) is shallow: no deeper state of its electron was found, and a hydrogen-like model with a calculated band mass of 0.21 free-electron masses binds it by roughly 0.026 eV. No negative state was found to be stable in the gap (but no starting structure put a second electron into the first one's distortion).", "Counting from the valence-band top, the study from r²SCAN's energies, in the same gap, has (+1/0) at 2.36 eV. That study's energy at a charge of 0 isn't plain r²SCAN's, whose self-interaction tends to spread a carrier. The trapped electron's energy is taken from its orbital, as calculated in the same structure without that carrier. Not all of that study's levels are settled.", "At a charge of +1, it has 6 O at 2.13 to 2.21 Å, where In had 6 O at 2.14 to 2.23 Å.", "The defect's own relaxation in HSE06 gained 0.01 eV at +1, 0.01 eV at 0 and 0.05 eV at −1.", "A shallow level's depth isn't the hybrid's own, since the model takes the mass and permittivity that the study in r²SCAN used. HSE06 often makes so wide a gap too narrow, by a few tenths of an eV or, in the widest, by over 2 eV, so levels may lie further from one edge or both than is given, and one just inside the true gap may be missed."], "on DD-RSH-CAM": ["Our DFT code then relaxed the perfect cell and four of the defect's structures in DD-RSH-CAM, on the same lattice. The perfect cell's atoms moved by up to 0.01 Å, which gained 0.03 eV, and the defect's structures were given the same moves beforehand. The valence-band top and the gap of 3.68 eV are DD-RSH-CAM's by our DFT code for the crystal's own cell, whose atoms were relaxed likewise, but on a k-mesh and with its symmetry kept. That hardly changed the gap. DD-RSH-CAM's share of exact exchange falls from 100% at short range to 23% at long range, which is the inverse of the crystal's electronic permittivity, and is half way between at 0.3 Å.", "At each structure's end our DFT code searched for a lower electronic state, with the net spin free. The atoms were held in that search, so it can miss a state that is lower only once they have moved. For the states that count it found none more than 0.03 eV lower.", "With r²SCAN, VASP also relaxed the states that are stable or nearly so in a larger supercell, of 160 atoms whose images lie 14.4 Å apart, and corrected them likewise. That changed their energies by 0.00 eV at +1 and +0.01 eV at 0. DD-RSH-CAM wasn't run in that cell, and its energies at those charges are given the same changes. Any other charge takes the change of the nearest one that was repeated without a trapped carrier. Where its own electron is spread and not trapped, that state takes the change of the one without it.", "As the Fermi level rises through the gap, the defect's charge goes from +1 to 0. (+1/0) is shallow: no deeper state of its electron was found, and a hydrogen-like model with a calculated band mass of 0.21 free-electron masses binds it by roughly 0.026 eV. No negative state was found to be stable in the gap (but no starting structure put a second electron into the first one's distortion).", "Counting from the valence-band top, the study from r²SCAN's energies, in HSE06's gap of 2.6 eV, has (+1/0) at 2.36 eV. That puts (+1/0) 0.24 eV below HSE06's conduction-band bottom. That study's energy at a charge of 0 isn't plain r²SCAN's, whose self-interaction tends to spread a carrier. The trapped electron's energy is taken from its orbital, as calculated in the same structure without that carrier. Not all of that study's levels are settled.", "At a charge of +1, it has 6 O at 2.12 to 2.19 Å, where In had 6 O at 2.14 to 2.22 Å.", "The defect's own relaxation in DD-RSH-CAM gained 0.03 eV at +1, 0.01 eV at 0 and 0.07 eV at −1.", "A shallow level's depth isn't the hybrid's own, since the model takes the mass and permittivity that the study in r²SCAN used. In our tests on oxides of Zn, Cd or main-group metals, DD-RSH-CAM's gap was usually wider than the measured one, in nine of them by 0.7 eV on average. So this gap may be too wide, and levels may lie nearer one edge or both than is given."]}, "run_times": ["HSE06 single point, with a search for lower states, in our DFT code (80 atoms): 14 s on one H100.", "HSE06 relaxation, with a search for lower states, in our DFT code, 5 runs (80 atoms): 13 to 33 s each on one H200.", "HSE06 band edges of the host in our DFT code (40 atoms): 54 s on 16 vCPUs (AMD EPYC).", "HSE06 relaxation of the host's own cell in our DFT code (40 atoms): 105 s on 8 vCPUs (AMD EPYC).", "HSE06 band edges of the host in our DFT code (40 atoms): 225 s on 8 vCPUs (Intel Xeon).", "DD-RSH-CAM single point, with a search for lower states, in our DFT code (80 atoms): 454 s on 8 vCPUs (AMD EPYC).", "DD-RSH-CAM relaxation, with a search for lower states, in our DFT code (80 atoms): 398 s on 8 vCPUs (AMD EPYC).", "DD-RSH-CAM band edges of the host in our DFT code (40 atoms): 102 s on 16 vCPUs (AMD EPYC).", "DD-RSH-CAM relaxation of the host's own cell in our DFT code (40 atoms): 226 s on 8 vCPUs (Intel Xeon).", "DD-RSH-CAM band edges of the host in our DFT code (40 atoms): 318 s on 8 vCPUs (AMD EPYC).", "DD-RSH-CAM relaxation, with a search for lower states, in our DFT code, 2 runs (80 atoms): 22 to 28 s each on one H200.", "DD-RSH-CAM relaxation, with a search for lower states, in our DFT code, 2 runs (80 atoms): 45 to 47 s each on one H100.", "HSE06 single point of a reference in our DFT code, 2 runs (1 atoms): 18 to 26 s each on 8 vCPUs (AMD EPYC).", "r²SCAN single point, with a search for lower states, in our DFT code, 3 runs (80 atoms): 40 to 72 s each on 8 vCPUs (AMD EPYC).", "r²SCAN single point of a reference in our DFT code, 2 runs (1 atoms): 4 s each on 8 vCPUs (AMD EPYC)."]}